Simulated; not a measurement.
{"material": "amorphous Si₁O₀.₈N₀.₈ on InP", "family": "amorphous insulators on silicon, germanium and other cubic channels", "design": {"channel": "InP", "host": "Si", "guest": null, "share": 0.3, "nitrogen": 0.5}, "what": "one periodic stack of amorphous Si₁O₀.₈N₀.₈ and InP(001), with two interfaces", "formula": "In48N58O59P40Si67", "method": "A stack is periodic, with two abrupt interfaces on InP(001), and has no native oxide, interlayer, hydrogen or fixed charge. Both of the channel's faces end in In. The insulator has just enough extra anions to take the electrons of the faces' cut bonds. The insulator was melted and quenched between the faces by the learned potential PET-MAD, with every mass set to 25 u, under restraints that keep the channel whole, its back bonds free of anions, the anions apart and the film unpolarised. Then r²SCAN relaxed it for up to about eight steps at one k-point, with the channel's inner planes held, and lined up the two sides by the potentials at their atoms. The insulator's edges are medians over 5 cells of the glass alone, which PET-MAD quenched and r²SCAN relaxed. They are from PBE0 with 1/ε∞ of exact exchange, in one snapshot of PET-MAD's zero-point and 300 K vibrations. The channel's edges are HSE06's at r²SCAN's lattice, with the valence edge raised as spin–orbit coupling raises r²SCAN's. The code is our DFT code, but for the channel's lattice and spin–orbit shift and the glass's ε∞, which are VASP's.", "check_against_measurements": {"summary": "This method failed its check, against internal photoemission from one group on 12 channels and photoemission from seven groups on silicon. Between channels, a change in the insulator's conduction edge over the channel's valence edge was 0.68 eV off (root mean square), where 0.5 was allowed and predicting no change gives 0.70. A change of insulator was 0.69 eV off for electrons, against 0.64, and 0.87 for holes, against 0.92. Without silica, both were about twice as far off as predicting no change. Against internal photoemission, the conduction edges of insulators other than silica lay 0.5 eV too low on silicon, on average, and 0.5 eV too high on germanium. Barriers for holes were 0.7 eV too high on average, and Al₂O₃'s and HfO₂'s on silicon 0.9 to 2.3 eV too high. Nine of the alloy channels weren't compared, SiGe among them. The channel's gap, which the barrier for electrons subtracts, is unchecked, as are the density, the permittivity and the bonds.", "properties": {}}, "caveats": ["The potential feels no long-range field, and it sets where the ions near the interface end up, and so the interface's dipole. Melting eight pairs again in r²SCAN moved their mean barriers by up to 0.7 eV, and the standard errors leave that out.", "A stack has a gap if r²SCAN gives it over 0.3 eV at its one k-point. The others are averaged in, and the mean is unsound if they are the majority.", "By our own rule, a cell is partly crystallised if its cations' strongest Bragg peak is over half a perfect crystal's. Glassy ones have 0.15 to 0.4 of it, and some lie between.", "The hybrid's gaps of these glasses can miss those of real films by about 2 eV either way. Silica's is 9.9 eV against a measured 8.9 (Afanas'ev and Stesmans, 2000)."], "this_stack": {"electron_barrier_ev": null, "hole_barrier_ev": null, "r2scan_gap_at_one_k_point_ev": 0.018}, "mean_of_all_stacks": {"electron_barrier_ev": null, "hole_barrier_ev": null, "percent_with_a_gap": 20.0}, "partly_crystallised": false, "strongest_bragg_peak_of_the_cations": 0.214, "mean_atom_of_the_channel_faces": {"bonds_to_insulator_anions": 1.938, "bonds_to_insulator_cations": 0.125, "bonds_along_the_face": 0.125, "share_with_under_four_bonds": 0.125}, "largest_force_left_ev_angstrom": 0.097, "quench_ps": 13.8, "structure_from_learned_potential": {"lattice_angstrom": [[11.81, 0.0, 0.0], [0.0, 11.81, 0.0], [0.0, 0.0, 33.143]], "sites_fractional": [["In", 0.9966, 0.985, 0.43], ["In", 0.2288, 0.2353, 0.4429], ["In", 0.9545, 0.4763, 0.4504], ["In", 0.2997, 0.7327, 0.447], ["In", 0.4862, 0.9863, 0.4526], ["In", 0.7893, 0.298, 0.4442], ["In", 0.5209, 0.4606, 0.4476], ["In", 0.7573, 0.7741, 0.4422], ["P", 0.1162, 0.3819, 0.4037], ["P", 0.3713, 0.1157, 0.4039], ["P", 0.1433, 0.8579, 0.4008], ["P", 0.3994, 0.6128, 0.3964], ["P", 0.6378, 0.3667, 0.3941], ["P", 0.8713, 0.1316, 0.3992], ["P", 0.6213, 0.889, 0.4004], ["P", 0.8685, 0.6271, 0.402], ["In", 0.0022, 0.2536, 0.3565], ["In", 0.2489, 0.9962, 0.3563], ["In", 0.0019, 0.7469, 0.3575], ["In", 0.2515, 0.5014, 0.3585], ["In", 0.4959, 0.2433, 0.3574], ["In", 0.75, 0.004, 0.3556], ["In", 0.504, 0.755, 0.356], ["In", 0.751, 0.5055, 0.3547], ["P", 0.125, 0.125, 0.3118], ["P", 0.375, 0.375, 0.3118], ["P", 0.125, 0.625, 0.3118], ["P", 0.375, 0.875, 0.3118], ["P", 0.625, 0.125, 0.3118], ["P", 0.875, 0.375, 0.3118], ["P", 0.625, 0.625, 0.3118], ["P", 0.875, 0.875, 0.3118], ["In", 0.0, 0.0, 0.2672], ["In", 0.25, 0.25, 0.2672], ["In", 0.0, 0.5, 0.2672], ["In", 0.25, 0.75, 0.2672], ["In", 0.5, 0.0, 0.2672], ["In", 0.75, 0.25, 0.2672], ["In", 0.5, 0.5, 0.2672], ["In", 0.75, 0.75, 0.2672], ["P", 0.125, 0.375, 0.2227], ["P", 0.375, 0.125, 0.2227], ["P", 0.125, 0.875, 0.2227], ["P", 0.375, 0.625, 0.2227], ["P", 0.625, 0.375, 0.2227], ["P", 0.875, 0.125, 0.2227], ["P", 0.625, 0.875, 0.2227], ["P", 0.875, 0.625, 0.2227], ["In", 0.0, 0.25, 0.1782], ["In", 0.25, 0.0, 0.1782], ["In", 0.0, 0.75, 0.1782], ["In", 0.25, 0.5, 0.1782], ["In", 0.5, 0.25, 0.1782], ["In", 0.75, 0.0, 0.1782], ["In", 0.5, 0.75, 0.1782], ["In", 0.75, 0.5, 0.1782], ["P", 0.125, 0.125, 0.1336], ["P", 0.375, 0.375, 0.1336], ["P", 0.125, 0.625, 0.1336], ["P", 0.375, 0.875, 0.1336], ["P", 0.625, 0.125, 0.1336], ["P", 0.875, 0.375, 0.1336], ["P", 0.625, 0.625, 0.1336], ["P", 0.875, 0.875, 0.1336], ["In", 0.001, 0.9948, 0.0873], ["In", 0.2455, 0.2553, 0.0897], ["In", 0.0086, 0.4947, 0.0891], ["In", 0.2484, 0.7508, 0.0865], ["In", 0.5076, 0.9929, 0.0898], ["In", 0.7548, 0.2462, 0.0911], ["In", 0.4888, 0.5113, 0.0894], ["In", 0.7486, 0.7617, 0.0854], ["P", 0.1266, 0.3751, 0.0377], ["P", 0.3804, 0.1283, 0.0513], ["P", 0.1087, 0.8563, 0.0404], ["P", 0.3728, 0.6275, 0.0381], ["P", 0.6271, 0.3816, 0.0536], ["P", 0.8675, 0.1233, 0.0422], ["P", 0.6279, 0.8898, 0.0377], ["P", 0.8927, 0.6267, 0.0453], ["In", 0.9803, 0.2568, 0.9986], ["In", 0.2424, 0.0014, 0.0182], ["In", 0.9827, 0.6526, 0.9767], ["In", 0.2516, 0.4957, 0.9882], ["In", 0.5014, 0.2627, 0.0109], ["In", 0.7118, 0.0581, 0.9904], ["In", 0.5359, 0.7241, 0.9969], ["In", 0.748, 0.5006, 0.0098], ["O", 0.5687, 0.0323, 0.8311], ["Si", 0.1762, 0.5934, 0.6628], ["O", 0.3125, 0.2837, 0.7944], ["N", 0.391, 0.6651, 0.7521], ["N", 0.4672, 0.873, 0.7842], ["N", 0.9832, 0.1199, 0.6075], ["Si", 0.8449, 0.0957, 0.6213], ["N", 0.7542, 0.1281, 0.58], ["O", 0.0142, 0.1404, 0.9436], ["N", 0.0961, 0.9728, 0.6714], ["Si", 0.5864, 0.3921, 0.7995], ["N", 0.506, 0.6786, 0.8358], ["Si", 0.7408, 0.6526, 0.9323], ["Si", 0.0268, 0.2513, 0.5796], ["Si", 0.3936, 0.815, 0.5912], ["Si", 0.827, 0.1757, 0.5385], ["O", 0.315, 0.6724, 0.8993], ["O", 0.3139, 0.7338, 0.8237], ["Si", 0.4551, 0.9546, 0.8247], ["Si", 0.6357, 0.622, 0.8477], ["O", 0.4183, 0.9998, 0.9392], ["N", 0.0623, 0.3656, 0.6035], ["Si", 0.1804, 0.2838, 0.8075], ["Si", 0.8781, 0.4375, 0.9268], ["O", 0.9901, 0.5828, 0.4967], ["Si", 0.6151, 0.1744, 0.5895], ["Si", 0.3026, 0.4296, 0.5046], ["O", 0.1646, 0.3568, 0.8483], ["Si", 0.8973, 0.8562, 0.5983], ["Si", 0.8604, 0.8926, 0.6833], ["Si", 0.5509, 0.2295, 0.9251], ["Si", 0.3734, 0.2066, 0.6993], ["O", 0.8293, 0.7462, 0.7608], ["Si", 0.125, 0.2716, 0.7241], ["Si", 0.4416, 0.3473, 0.5747], ["Si", 0.6327, 0.4513, 0.8921], ["N", 0.4263, 0.8772, 0.8707], ["O", 0.1199, 0.9725, 0.5259], ["N", 0.6314, 0.2316, 0.7098], ["N", 0.7068, 0.4053, 0.6827], ["O", 0.7331, 0.2147, 0.5039], ["O", 0.7469, 0.8216, 0.6952], ["Si", 0.4312, 0.7421, 0.7949], ["Si", 0.0647, 0.0955, 0.5125], ["O", 0.787, 0.9546, 0.8642], ["N", 0.1554, 0.9275, 0.8314], ["N", 0.376, 0.1151, 0.6577], ["O", 0.1451, 0.1534, 0.8174], ["Si", 0.8533, 0.7501, 0.8097], ["Si", 0.0376, 0.0225, 0.7165], ["O", 0.2331, 0.8187, 0.7073], ["O", 0.4735, 0.7833, 0.9434], ["N", 0.2457, 0.4755, 0.6465], ["Si", 0.9442, 0.6536, 0.6789], ["Si", 0.3827, 0.3581, 0.9324], ["Si", 0.077, 0.0133, 0.6215], ["N", 0.2176, 0.0734, 0.9632], ["O", 0.842, 0.8766, 0.5531], ["Si", 0.6491, 0.6184, 0.5171], ["O", 0.4482, 0.5503, 0.685], ["Si", 0.4086, 0.186, 0.79], ["O", 0.0947, 0.1133, 0.4648], ["O", 0.6164, 0.6557, 0.7293], ["N", 0.6476, 0.5949, 0.8989], ["N", 0.3943, 0.4529, 0.543], ["Si", 0.1798, 0.6569, 0.9068], ["N", 0.4675, 0.4554, 0.6105], ["N", 0.9133, 0.3298, 0.8195], ["O", 0.1835, 0.4922, 0.5156], ["N", 0.8438, 0.9488, 0.6343], ["Si", 0.1419, 0.7693, 0.5906], ["Si", 0.5083, 0.7781, 0.5142], ["O", 0.8477, 0.1961, 0.7525], ["N", 0.6834, 0.6388, 0.979], ["Si", 0.935, 0.2853, 0.8645], ["N", 0.4026, 0.2152, 0.9262], ["O", 0.5489, 0.2896, 0.4701], ["N", 0.5175, 0.6417, 0.5366], ["Si", 0.8239, 0.0683, 0.8389], ["N", 0.2952, 0.285, 0.499], ["Si", 0.6442, 0.3673, 0.7293], ["N", 0.8197, 0.6094, 0.6956], ["O", 0.2048, 0.6076, 0.7104], ["Si", 0.8103, 0.2732, 0.7922], ["N", 0.3352, 0.2474, 0.583], ["Si", 0.2713, 0.2002, 0.539], ["O", 0.2009, 0.2383, 0.6469], ["Si", 0.0986, 0.8561, 0.7908], ["O", 0.4236, 0.8901, 0.6317], ["N", 0.026, 0.9663, 0.9029], ["Si", 0.7782, 0.6153, 0.5987], ["Si", 0.5847, 0.2142, 0.5072], ["N", 0.5251, 0.257, 0.8111], ["Si", 0.4745, 0.0177, 0.6422], ["N", 0.8133, 0.0069, 0.9411], ["O", 0.0992, 0.6686, 0.5611], ["O", 0.6152, 0.2517, 0.6293], ["O", 0.8746, 0.3849, 0.9734], ["O", 0.8388, 0.5071, 0.6217], ["Si", 0.141, 0.3635, 0.6439], ["N", 0.8928, 0.998, 0.7154], ["O", 0.0545, 0.1547, 0.7207], ["O", 0.5662, 0.0251, 0.6794], ["O", 0.3969, 0.3868, 0.9814], ["Si", 0.699, 0.2646, 0.6671], ["Si", 0.326, 0.0963, 0.929], ["N", 0.9812, 0.8113, 0.8221], ["N", 0.9178, 0.0746, 0.5177], ["N", 0.7542, 0.6873, 0.8327], ["Si", 0.2842, 0.1604, 0.6214], ["O", 0.6801, 0.0371, 0.7465], ["N", 0.17, 0.7273, 0.6397], ["Si", 0.1268, 0.8292, 0.6757], ["N", 0.0404, 0.8783, 0.598], ["Si", 0.7455, 0.9153, 0.91], ["Si", 0.4834, 0.8961, 0.9175], ["Si", 0.2546, 0.7096, 0.7377], ["Si", 0.1381, 0.4194, 0.8908], ["N", 0.4367, 0.8215, 0.4732], ["N", 0.5495, 0.0718, 0.5071], ["N", 0.6138, 0.4717, 0.8403], ["Si", 0.3915, 0.7348, 0.8643], ["N", 0.7382, 0.171, 0.8206], ["N", 0.9938, 0.3718, 0.9015], ["N", 0.8731, 0.5817, 0.9321], ["O", 0.7454, 0.6034, 0.5522], ["N", 0.248, 0.4089, 0.9249], ["Si", 0.8786, 0.9385, 0.5124], ["O", 0.6522, 0.7535, 0.4988], ["Si", 0.0608, 0.869, 0.8655], ["N", 0.1219, 0.1944, 0.5429], ["N", 0.3309, 0.0575, 0.5355], ["Si", 0.8156, 0.0625, 0.7531], ["O", 0.1245, 0.5539, 0.8817], ["N", 0.4824, 0.8696, 0.5534], ["Si", 0.9217, 0.0634, 0.9167], ["O", 0.086, 0.3609, 0.6902], ["O", 0.6731, 0.6124, 0.632], ["O", 0.6134, 0.9388, 0.9151], ["N", 0.9784, 0.7896, 0.6843], ["N", 0.7131, 0.3656, 0.7739], ["O", 0.6127, 0.1777, 0.8861], ["Si", 0.7508, 0.5235, 0.6607], ["N", 0.5239, 0.0626, 0.5946], ["O", 0.0833, 0.9446, 0.7535], ["O", 0.2542, 0.2289, 0.7206], ["O", 0.3528, 0.4805, 0.4631], ["Si", 0.1135, 0.6122, 0.5148], ["O", 0.1511, 0.6361, 0.9557], ["O", 0.774, 0.7839, 0.9192], ["Si", 0.7423, 0.709, 0.7241], ["Si", 0.4421, 0.564, 0.573], ["N", 0.3583, 0.068, 0.8174], ["N", 0.5283, 0.3763, 0.9158], ["N", 0.2061, 0.0481, 0.6019], ["O", 0.1812, 0.7041, 0.4888], ["O", 0.8666, 0.0115, 0.796], ["N", 0.4477, 0.1463, 0.7398], ["O", 0.9128, 0.2754, 0.5506], ["O", 0.1596, 0.7433, 0.7721], ["O", 0.8066, 0.1831, 0.657], ["O", 0.0364, 0.5671, 0.664], ["O", 0.1117, 0.3279, 0.7683], ["N", 0.5586, 0.2688, 0.5548], ["N", 0.6121, 0.1909, 0.9687], ["O", 0.4103, 0.3299, 0.6785], ["Si", 0.4935, 0.578, 0.7307], ["Si", 0.5794, 0.1014, 0.7217], ["Si", 0.125, 0.0572, 0.925], ["N", 0.8791, 0.8854, 0.4676], ["N", 0.2593, 0.8394, 0.572], ["Si", 0.6056, 0.1624, 0.8377], ["Si", 0.473, 0.0176, 0.5471], ["O", 0.7616, 0.3938, 0.9033], ["O", 0.1109, 0.7675, 0.8928], ["O", 0.8613, 0.7245, 0.6079], ["N", 0.904, 0.1457, 0.8741], ["Si", 0.2253, 0.0558, 0.8382], ["N", 0.5333, 0.4486, 0.752], ["Si", 0.3929, 0.452, 0.656], ["N", 0.2284, 0.0824, 0.8895], ["O", 0.3935, 0.6764, 0.5978], ["O", 0.6587, 0.5321, 0.4805], ["Si", 0.2294, 0.9745, 0.5574]]}, "structure_after_r2scan": {"lattice_angstrom": [[11.81, 0.0, 0.0], [0.0, 11.81, 0.0], [0.0, 0.0, 33.143]], "sites_fractional": [["In", 0.9926, 0.9831, 0.4324], ["In", 0.2263, 0.2304, 0.445], ["In", 0.9527, 0.4706, 0.4526], ["In", 0.2906, 0.7365, 0.4493], ["In", 0.4852, 0.9809, 0.4547], ["In", 0.7847, 0.2977, 0.4463], ["In", 0.5165, 0.4496, 0.4511], ["In", 0.7561, 0.77, 0.4437], ["P", 0.1156, 0.3792, 0.4053], ["P", 0.3712, 0.1136, 0.4055], ["P", 0.1412, 0.8587, 0.4018], ["P", 0.3919, 0.6148, 0.3981], ["P", 0.6341, 0.3691, 0.3946], ["P", 0.868, 0.1312, 0.4005], ["P", 0.6208, 0.8862, 0.4018], ["P", 0.8701, 0.6245, 0.4036], ["In", 0.0013, 0.2526, 0.3574], ["In", 0.2491, 0.9965, 0.3569], ["In", 0.0011, 0.7456, 0.3582], ["In", 0.2492, 0.4987, 0.3592], ["In", 0.4943, 0.2418, 0.3581], ["In", 0.7487, 0.0027, 0.3563], ["In", 0.5034, 0.7524, 0.3568], ["In", 0.7526, 0.5063, 0.3552], ["P", 0.125, 0.125, 0.3118], ["P", 0.375, 0.375, 0.3118], ["P", 0.125, 0.625, 0.3118], ["P", 0.375, 0.875, 0.3118], ["P", 0.625, 0.125, 0.3118], ["P", 0.875, 0.375, 0.3118], ["P", 0.625, 0.625, 0.3118], ["P", 0.875, 0.875, 0.3118], ["In", 0.0, 0.0, 0.2672], ["In", 0.25, 0.25, 0.2672], ["In", 0.0, 0.5, 0.2672], ["In", 0.25, 0.75, 0.2672], ["In", 0.5, 0.0, 0.2672], ["In", 0.75, 0.25, 0.2672], ["In", 0.5, 0.5, 0.2672], ["In", 0.75, 0.75, 0.2672], ["P", 0.125, 0.375, 0.2227], ["P", 0.375, 0.125, 0.2227], ["P", 0.125, 0.875, 0.2227], ["P", 0.375, 0.625, 0.2227], ["P", 0.625, 0.375, 0.2227], ["P", 0.875, 0.125, 0.2227], ["P", 0.625, 0.875, 0.2227], ["P", 0.875, 0.625, 0.2227], ["In", 0.0, 0.25, 0.1782], ["In", 0.25, 0.0, 0.1782], ["In", 0.0, 0.75, 0.1782], ["In", 0.25, 0.5, 0.1782], ["In", 0.5, 0.25, 0.1782], ["In", 0.75, 0.0, 0.1782], ["In", 0.5, 0.75, 0.1782], ["In", 0.75, 0.5, 0.1782], ["P", 0.125, 0.125, 0.1336], ["P", 0.375, 0.375, 0.1336], ["P", 0.125, 0.625, 0.1336], ["P", 0.375, 0.875, 0.1336], ["P", 0.625, 0.125, 0.1336], ["P", 0.875, 0.375, 0.1336], ["P", 0.625, 0.625, 0.1336], ["P", 0.875, 0.875, 0.1336], ["In", 0.0002, 0.994, 0.087], ["In", 0.2446, 0.2553, 0.0899], ["In", 0.0078, 0.4944, 0.0894], ["In", 0.2469, 0.7509, 0.0865], ["In", 0.507, 0.9924, 0.0905], ["In", 0.7552, 0.2457, 0.0912], ["In", 0.4875, 0.5118, 0.0899], ["In", 0.748, 0.7606, 0.0858], ["P", 0.1218, 0.3717, 0.0385], ["P", 0.3771, 0.1248, 0.0522], ["P", 0.1045, 0.8518, 0.0399], ["P", 0.3677, 0.624, 0.0386], ["P", 0.6249, 0.3804, 0.0546], ["P", 0.8646, 0.1209, 0.0423], ["P", 0.6248, 0.8867, 0.0386], ["P", 0.8886, 0.6257, 0.0468], ["In", 0.9769, 0.254, 0.9986], ["In", 0.2386, 0.9986, 0.0189], ["In", 0.9732, 0.6552, 0.9776], ["In", 0.2438, 0.4916, 0.9898], ["In", 0.4955, 0.263, 0.0132], ["In", 0.7047, 0.0556, 0.9925], ["In", 0.5308, 0.7199, 0.999], ["In", 0.747, 0.4977, 0.0108], ["O", 0.5567, 0.0287, 0.837], ["Si", 0.1647, 0.5861, 0.6652], ["O", 0.3014, 0.275, 0.7977], ["N", 0.3781, 0.6606, 0.7545], ["N", 0.4663, 0.8648, 0.7896], ["N", 0.974, 0.1136, 0.6105], ["Si", 0.8353, 0.0886, 0.6235], ["N", 0.7459, 0.1222, 0.5823], ["O", 0.0035, 0.1349, 0.9448], ["N", 0.085, 0.9656, 0.674], ["Si", 0.5732, 0.3866, 0.8015], ["N", 0.4926, 0.6729, 0.8384], ["Si", 0.732, 0.6496, 0.9339], ["Si", 0.0178, 0.2429, 0.582], ["Si", 0.3861, 0.8083, 0.5934], ["Si", 0.8193, 0.1697, 0.5409], ["O", 0.3032, 0.6677, 0.901], ["O", 0.3028, 0.7345, 0.8257], ["Si", 0.4459, 0.9505, 0.8293], ["Si", 0.6242, 0.6166, 0.8502], ["O", 0.4044, 0.9932, 0.9438], ["N", 0.0503, 0.3574, 0.6071], ["Si", 0.1688, 0.2743, 0.8096], ["Si", 0.8687, 0.4347, 0.9282], ["O", 0.9853, 0.5761, 0.4998], ["Si", 0.6066, 0.1674, 0.5915], ["Si", 0.298, 0.4231, 0.5061], ["O", 0.1516, 0.345, 0.8508], ["Si", 0.8885, 0.8497, 0.6001], ["Si", 0.8487, 0.8854, 0.6852], ["Si", 0.5427, 0.2254, 0.9276], ["Si", 0.3616, 0.1995, 0.7013], ["O", 0.8176, 0.7336, 0.7628], ["Si", 0.1137, 0.2626, 0.7268], ["Si", 0.4334, 0.3402, 0.5766], ["Si", 0.6212, 0.447, 0.8948], ["N", 0.4153, 0.873, 0.8745], ["O", 0.1112, 0.9676, 0.5285], ["N", 0.6207, 0.226, 0.712], ["N", 0.6951, 0.3992, 0.6845], ["O", 0.7265, 0.2097, 0.5063], ["O", 0.7347, 0.8158, 0.6979], ["Si", 0.4192, 0.7339, 0.797], ["Si", 0.058, 0.0912, 0.5146], ["O", 0.7734, 0.952, 0.8666], ["N", 0.1432, 0.9185, 0.8337], ["N", 0.3661, 0.1074, 0.6601], ["O", 0.1334, 0.1439, 0.8192], ["Si", 0.8408, 0.7409, 0.8114], ["Si", 0.0259, 0.0141, 0.7188], ["O", 0.2184, 0.8111, 0.7104], ["O", 0.4606, 0.7775, 0.9465], ["N", 0.2343, 0.4673, 0.6496], ["Si", 0.9323, 0.6463, 0.681], ["Si", 0.372, 0.3512, 0.9342], ["Si", 0.0679, 0.006, 0.6238], ["N", 0.2057, 0.0747, 0.9651], ["O", 0.8354, 0.8723, 0.5548], ["Si", 0.6431, 0.6119, 0.5188], ["O", 0.4354, 0.5444, 0.6872], ["Si", 0.3981, 0.1788, 0.7919], ["O", 0.0903, 0.109, 0.4672], ["O", 0.6033, 0.6501, 0.732], ["N", 0.6366, 0.5905, 0.9015], ["N", 0.3891, 0.447, 0.5448], ["Si", 0.168, 0.6493, 0.9083], ["N", 0.4568, 0.448, 0.613], ["N", 0.9001, 0.3273, 0.8215], ["O", 0.1795, 0.4859, 0.5174], ["N", 0.834, 0.9414, 0.6362], ["Si", 0.1341, 0.7623, 0.5931], ["Si", 0.503, 0.7715, 0.5166], ["O", 0.8368, 0.1906, 0.7547], ["N", 0.6784, 0.6366, 0.9813], ["Si", 0.9249, 0.28, 0.8657], ["N", 0.3944, 0.2086, 0.9278], ["O", 0.5439, 0.2799, 0.4716], ["N", 0.513, 0.6353, 0.5393], ["Si", 0.8124, 0.0632, 0.8403], ["N", 0.2898, 0.2784, 0.5016], ["Si", 0.6318, 0.362, 0.7311], ["N", 0.8065, 0.6026, 0.697], ["O", 0.1928, 0.5979, 0.7131], ["Si", 0.7986, 0.2683, 0.7938], ["N", 0.3263, 0.2416, 0.5855], ["Si", 0.2641, 0.1936, 0.5413], ["O", 0.1922, 0.231, 0.6496], ["Si", 0.0848, 0.8474, 0.7931], ["O", 0.4158, 0.883, 0.6342], ["N", 0.0159, 0.9598, 0.9053], ["Si", 0.7707, 0.6083, 0.6], ["Si", 0.579, 0.2063, 0.5093], ["N", 0.5122, 0.2515, 0.8142], ["Si", 0.4658, 0.011, 0.6443], ["N", 0.8038, 0.0027, 0.9431], ["O", 0.0949, 0.6597, 0.5639], ["O", 0.6043, 0.2445, 0.6315], ["O", 0.8696, 0.3841, 0.9753], ["O", 0.8303, 0.5002, 0.6235], ["Si", 0.1315, 0.3552, 0.6471], ["N", 0.8811, 0.9909, 0.7175], ["O", 0.0439, 0.1456, 0.7251], ["O", 0.5567, 0.0188, 0.6818], ["O", 0.3852, 0.3795, 0.9835], ["Si", 0.6882, 0.2577, 0.6692], ["Si", 0.3153, 0.0913, 0.9309], ["N", 0.9679, 0.8029, 0.8248], ["N", 0.9114, 0.0703, 0.52], ["N", 0.7393, 0.6858, 0.8357], ["Si", 0.2752, 0.1535, 0.6235], ["O", 0.6684, 0.032, 0.7494], ["N", 0.1598, 0.7198, 0.6425], ["Si", 0.1136, 0.8215, 0.678], ["N", 0.0318, 0.8704, 0.6008], ["Si", 0.7333, 0.9125, 0.9123], ["Si", 0.4714, 0.8915, 0.9214], ["Si", 0.2396, 0.7014, 0.7401], ["Si", 0.1278, 0.4117, 0.8926], ["N", 0.4309, 0.8177, 0.4759], ["N", 0.5443, 0.0641, 0.5099], ["N", 0.6001, 0.4673, 0.8429], ["Si", 0.3786, 0.7326, 0.8667], ["N", 0.7268, 0.1663, 0.8226], ["N", 0.9827, 0.3663, 0.9031], ["N", 0.8643, 0.5791, 0.9339], ["O", 0.741, 0.5962, 0.5533], ["N", 0.2373, 0.4025, 0.927], ["Si", 0.8745, 0.9335, 0.5143], ["O", 0.6457, 0.7465, 0.5005], ["Si", 0.0484, 0.8613, 0.8677], ["N", 0.1143, 0.1897, 0.5456], ["N", 0.3234, 0.0508, 0.5382], ["Si", 0.8044, 0.0569, 0.7546], ["O", 0.1155, 0.5461, 0.8827], ["N", 0.475, 0.8623, 0.5559], ["Si", 0.9113, 0.0577, 0.9177], ["O", 0.0738, 0.3512, 0.6928], ["O", 0.6633, 0.6049, 0.6325], ["O", 0.6014, 0.9348, 0.9196], ["N", 0.9659, 0.7822, 0.6869], ["N", 0.6994, 0.3595, 0.7763], ["O", 0.6081, 0.1775, 0.8889], ["Si", 0.7398, 0.5164, 0.6617], ["N", 0.5155, 0.0558, 0.5971], ["O", 0.07, 0.9356, 0.7561], ["O", 0.2434, 0.2212, 0.7237], ["O", 0.3483, 0.4709, 0.4641], ["Si", 0.109, 0.6058, 0.5174], ["O", 0.1414, 0.6273, 0.9571], ["O", 0.7635, 0.7815, 0.9215], ["Si", 0.7299, 0.7014, 0.7255], ["Si", 0.4356, 0.5573, 0.5753], ["N", 0.3473, 0.0583, 0.819], ["N", 0.5178, 0.3723, 0.919], ["N", 0.1967, 0.0419, 0.6043], ["O", 0.1777, 0.6987, 0.4922], ["O", 0.8546, 0.0061, 0.7978], ["N", 0.437, 0.1396, 0.7421], ["O", 0.904, 0.2697, 0.5537], ["O", 0.1459, 0.7335, 0.7751], ["O", 0.7949, 0.1742, 0.6597], ["O", 0.025, 0.5592, 0.6669], ["O", 0.1001, 0.3207, 0.771], ["N", 0.5503, 0.2616, 0.5567], ["N", 0.603, 0.1872, 0.9714], ["O", 0.3984, 0.3239, 0.6817], ["Si", 0.4809, 0.5725, 0.7324], ["Si", 0.5689, 0.0959, 0.7237], ["Si", 0.1146, 0.0525, 0.9266], ["N", 0.8778, 0.8807, 0.4695], ["N", 0.2514, 0.8335, 0.5751], ["Si", 0.5955, 0.1596, 0.8407], ["Si", 0.4654, 0.0102, 0.5493], ["O", 0.7495, 0.391, 0.9068], ["O", 0.0964, 0.7598, 0.8958], ["O", 0.852, 0.7181, 0.6098], ["N", 0.8948, 0.1398, 0.8752], ["Si", 0.2136, 0.0465, 0.8399], ["N", 0.5211, 0.4442, 0.7544], ["Si", 0.3818, 0.4447, 0.6581], ["N", 0.2191, 0.0736, 0.8912], ["O", 0.3861, 0.6695, 0.5999], ["O", 0.6533, 0.5228, 0.4831], ["Si", 0.2211, 0.9681, 0.5598]]}, "definitions": "The barrier for holes is the channel's valence edge less the insulator's, and that for electrons is the insulator's conduction edge less the channel's. By our own rule, the glass's valence edge passes over one filled level for every 20 anions, which in oxides usually puts it 0.2 to 0.7 eV under the highest, and with nitrogen can put it further. Its conduction edge passes over up to as many empty levels that are spread over fewer than ten atoms.", "notes_on_the_results": {"why_null": "Most of this design's stacks have no gap, so charge can cross their interfaces and pin the line-up. The mean barriers are left null, as are those of each stack with no gap."}, "run_times": ["r²SCAN and HSE06 on the channel's crystal in our DFT code (8 atoms): 28 s on 16 vCPUs (AMD EPYC).", "melt, quench and vibrations of the glass with PET-MAD, 6 runs (125 atoms): 1,807 to 3,124 s each on 4 vCPUs (AMD EPYC).", "r²SCAN relaxation of the glass in our DFT code, 5 runs (125 atoms): 89 to 434 s each on 16 vCPUs (AMD EPYC).", "levels of the glass in our DFT code, once with HSE06 and twice with dielectric-dependent PBE0, 5 runs (125 atoms): 281 to 481 s each on 16 vCPUs (AMD EPYC, Intel Xeon).", "r²SCAN relaxation of the glass in our DFT code, with no result: 279 s on 16 vCPUs (AMD EPYC).", "melt and quench of the insulator on the channel with PET-MAD, 10 runs (272 atoms): 718 to 1,257 s each on 16 vCPUs (Intel Xeon).", "r²SCAN relaxation of the stack in our DFT code, 10 runs (272 atoms): 244 to 571 s each on 16 vCPUs (AMD EPYC, Intel Xeon)."]}